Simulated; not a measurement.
{"material": "amorphous Sr₀.₅Ti₀.₅O₀.₉₁N₀.₃₉ on GaN", "family": "amorphous insulators on GaN and silicon carbide", "design": {"channel": "GaN", "host": "Ti", "guest": "Sr", "share": 0.5, "nitrogen": 0.3}, "what": "one cell of amorphous Sr₀.₅Ti₀.₅O₀.₉₁N₀.₃₉", "formula": "Sr23Ti23N18O42", "method": "Quenched from the melt with the learned potential PET-MAD, which also gave the vibrations, and relaxed with its cell in r²SCAN (our DFT code). The gap with vibrations is from one snapshot, so its difference from the gap at rest is noisy. A gap is at Γ. It passes over one filled level for every 20 anions, and up to as many empty ones that are spread over fewer than ten atoms. The optical permittivity is from r²SCAN in VASP.", "check_against_measurements": {"summary": "Barriers for holes were compared with 18 photoemission values from three groups, mostly of simple oxides on GaN. A change of insulator within one group's values was 0.63 eV off, against 1.03 eV for predicting no change, but among the metal oxides alone it was hardly better than predicting no change. Barriers for electrons failed the same check (1.6 eV off, no better than no change), and oxynitrides, the interface's own dipole and the other properties are unchecked.", "properties": {"barrier for holes": {"bar": "missed, with an error in a change of 0.63 eV, where 0.5 was allowed and predicting no change gives 1.03", "least_change_taken_as_resolved": "0.65 eV"}}, "failed": {"barrier for electrons": "an error in a change of 1.63 eV, against a bar of 0.50 and 1.60 for predicting no change"}}, "known_limit": "Against 12 measured cases on GaN and SiC, ten of this method's conduction edges were within about 0.8 eV, as often high as low. MgO's was about 3 eV too low, and that of an oxide of Al and Ti 1.5 eV too high. So a change in the barrier for electrons between insulators was no better than predicting none.", "caveats": ["By our own rule, a cell is partly crystallised if its cations' strongest Bragg peak is over half a perfect crystal's. Glassy ones have 0.15 to 0.4 of it, and some lie between.", "The hybrid's gaps of these glasses can miss those of real films by about 2 eV either way. Silica's is 9.9 eV against a measured 8.9 (Afanas'ev and Stesmans, 2000), and MgO's barriers on GaN are 2.3 eV for holes and 0.1 for electrons, against a measured 1.2 and 2.8 (Supardan and colleagues, 2019)."], "quench_ps": 14.4, "partly_crystallised": false, "density_g_cm3": 4.024, "optical_permittivity_zz": 4.413, "gap_ev": {"r2scan": 2.658, "hse06": 3.576, "dielectric_dependent_pbe0": 4.132, "dielectric_dependent_pbe0_with_vibrations": 4.162}, "cations": {"Sr": {"anions_around": 6.174, "median_bond_angstrom": 2.576}, "Ti": {"anions_around": 4.522, "median_bond_angstrom": 1.901}}, "largest_force_left_ev_angstrom": 0.058, "structure_from_learned_potential": {"lattice_angstrom": [[11.858, 0.0, 0.0], [0.0, 11.858, 0.0], [0.0, 0.0, 11.858]], "sites_fractional": [["Ti", 0.3271, 0.0435, 0.3185], ["Ti", 0.1506, 0.2082, 0.3931], ["Sr", 0.0128, 0.4026, 0.5313], ["Ti", 0.5446, 0.2308, 0.8788], ["N", 0.4576, 0.6674, 0.5238], ["Ti", 0.9441, 0.7543, 0.9525], ["Ti", 0.4389, 0.5846, 0.6543], ["Sr", 0.3294, 0.6964, 0.2728], ["N", 0.4464, 0.3465, 0.7932], ["O", 0.9764, 0.0079, 0.7395], ["O", 0.8334, 0.7855, 0.8495], ["Ti", 0.3594, 0.384, 0.9133], ["N", 0.0787, 0.1643, 0.9058], ["Ti", 0.8325, 0.4404, 0.0969], ["N", 0.242, 0.2281, 0.7408], ["O", 0.1181, 0.8571, 0.5562], ["O", 0.8351, 0.079, 0.919], ["O", 0.5796, 0.5492, 0.6967], ["O", 0.5702, 0.4533, 0.4297], ["Sr", 0.9093, 0.0192, 0.3072], ["Ti", 0.0794, 0.483, 0.0125], ["Sr", 0.1281, 0.8842, 0.123], ["N", 0.6967, 0.5109, 0.0915], ["N", 0.8376, 0.2795, 0.1371], ["O", 0.0184, 0.37, 0.7425], ["Ti", 0.4947, 0.1902, 0.1179], ["Sr", 0.397, 0.3355, 0.387], ["Sr", 0.6128, 0.9906, 0.2863], ["O", 0.7124, 0.6538, 0.4782], ["Sr", 0.0048, 0.8051, 0.7076], ["Sr", 0.7751, 0.9797, 0.7287], ["N", 0.7721, 0.0207, 0.1477], ["N", 0.1927, 0.4194, 0.9157], ["N", 0.434, 0.0024, 0.4255], ["N", 0.4239, 0.8874, 0.9099], ["O", 0.8232, 0.5149, 0.772], ["Sr", 0.7365, 0.6818, 0.6969], ["O", 0.6115, 0.8357, 0.7697], ["O", 0.1291, 0.5879, 0.363], ["Ti", 0.1571, 0.4797, 0.2515], ["Sr", 0.9567, 0.6751, 0.2799], ["O", 0.2738, 0.0049, 0.0435], ["O", 0.2748, 0.9086, 0.2662], ["O", 0.9323, 0.441, 0.9659], ["Sr", 0.6361, 0.9479, 0.96], ["Sr", 0.6928, 0.7233, 0.1611], ["O", 0.3075, 0.773, 0.0877], ["Sr", 0.8557, 0.2699, 0.8232], ["O", 0.5404, 0.8631, 0.12], ["N", 0.2207, 0.2785, 0.5131], ["Sr", 0.641, 0.3645, 0.6285], ["O", 0.044, 0.1626, 0.235], ["O", 0.0502, 0.8567, 0.3146], ["O", 0.4104, 0.9201, 0.6497], ["O", 0.5311, 0.2894, 0.2305], ["Ti", 0.1305, 0.2927, 0.8276], ["Sr", 0.6242, 0.504, 0.8927], ["O", 0.6001, 0.8724, 0.4849], ["Ti", 0.8286, 0.1942, 0.513], ["O", 0.5308, 0.1005, 0.8017], ["N", 0.6136, 0.1587, 0.0226], ["Ti", 0.33, 0.3166, 0.641], ["Ti", 0.9887, 0.032, 0.8907], ["Ti", 0.1643, 0.8937, 0.4128], ["O", 0.4224, 0.5151, 0.9713], ["Ti", 0.5687, 0.604, 0.429], ["Sr", 0.3217, 0.0687, 0.8578], ["N", 0.7555, 0.1654, 0.6433], ["Ti", 0.4609, 0.8313, 0.7737], ["O", 0.4578, 0.2645, 0.5707], ["O", 0.8291, 0.8379, 0.5849], ["O", 0.7457, 0.1307, 0.3968], ["Sr", 0.1997, 0.6458, 0.5467], ["O", 0.8949, 0.7344, 0.0962], ["Sr", 0.5493, 0.0884, 0.5932], ["Sr", 0.2033, 0.1963, 0.0927], ["O", 0.667, 0.3164, 0.8447], ["Sr", 0.4967, 0.4786, 0.157], ["N", 0.1859, 0.0473, 0.4191], ["Sr", 0.2694, 0.6551, 0.9312], ["O", 0.9009, 0.4742, 0.2338], ["N", 0.4047, 0.2559, 0.0019], ["O", 0.0782, 0.3596, 0.3426], ["Ti", 0.4318, 0.8664, 0.502], ["O", 0.2999, 0.7998, 0.4482], ["O", 0.3078, 0.4768, 0.2573], ["Ti", 0.3907, 0.9006, 0.0699], ["O", 0.2781, 0.1995, 0.2893], ["O", 0.4383, 0.0595, 0.1868], ["O", 0.8126, 0.3484, 0.497], ["N", 0.0932, 0.3717, 0.1277], ["Ti", 0.7745, 0.1415, 0.0652], ["O", 0.9891, 0.1776, 0.4879], ["N", 0.0335, 0.8875, 0.9385], ["Sr", 0.1201, 0.0856, 0.6178], ["O", 0.3821, 0.6904, 0.7565], ["O", 0.5355, 0.6457, 0.2854], ["Sr", 0.7153, 0.3396, 0.3145], ["O", 0.3238, 0.4809, 0.6211], ["O", 0.7862, 0.8295, 0.3268], ["N", 0.0384, 0.63, 0.893], ["Ti", 0.9742, 0.5264, 0.7845], ["O", 0.0202, 0.5918, 0.6499], ["Ti", 0.9859, 0.3048, 0.216], ["Ti", 0.738, 0.8065, 0.4672], ["O", 0.1338, 0.5861, 0.1264]]}, "structure_after_r2scan": {"lattice_angstrom": [[11.771, -0.023, -0.012], [-0.023, 11.728, -0.368], [-0.012, -0.368, 12.089]], "sites_fractional": [["Ti", 0.3297, 0.0394, 0.3169], ["Ti", 0.1455, 0.2021, 0.3857], ["Sr", 0.0091, 0.4076, 0.531], ["Ti", 0.554, 0.2277, 0.8885], ["N", 0.4607, 0.6757, 0.5301], ["Ti", 0.9439, 0.7555, 0.9501], ["Ti", 0.4418, 0.5888, 0.6523], ["Sr", 0.3272, 0.6983, 0.2506], ["N", 0.4683, 0.3481, 0.8132], ["O", 0.9751, 0.0113, 0.7393], ["O", 0.8339, 0.778, 0.8471], ["Ti", 0.3664, 0.3824, 0.9204], ["N", 0.0868, 0.1671, 0.9035], ["Ti", 0.8275, 0.4362, 0.0999], ["N", 0.2506, 0.2335, 0.7408], ["O", 0.1173, 0.862, 0.5496], ["O", 0.8382, 0.0804, 0.9194], ["O", 0.5797, 0.5504, 0.7003], ["O", 0.566, 0.4572, 0.4285], ["Sr", 0.908, 0.0187, 0.3019], ["Ti", 0.0777, 0.4861, 0.0198], ["Sr", 0.1289, 0.8919, 0.1177], ["N", 0.6928, 0.5084, 0.0949], ["N", 0.8346, 0.2756, 0.1417], ["O", 0.0265, 0.3693, 0.7425], ["Ti", 0.4926, 0.182, 0.1193], ["Sr", 0.3957, 0.3392, 0.3876], ["Sr", 0.615, 0.9872, 0.2844], ["O", 0.7143, 0.6553, 0.4708], ["Sr", 0.0051, 0.8094, 0.7024], ["Sr", 0.7677, 0.9869, 0.7274], ["N", 0.7739, 0.0165, 0.1424], ["N", 0.1955, 0.4201, 0.9252], ["N", 0.4308, 0.995, 0.4235], ["N", 0.433, 0.8927, 0.9063], ["O", 0.8268, 0.5079, 0.7701], ["Sr", 0.7432, 0.673, 0.6886], ["O", 0.6146, 0.8309, 0.7628], ["O", 0.1148, 0.5893, 0.3719], ["Ti", 0.1505, 0.482, 0.2591], ["Sr", 0.956, 0.6785, 0.2727], ["O", 0.2787, 0.0103, 0.0411], ["O", 0.2715, 0.9045, 0.2653], ["O", 0.9303, 0.4379, 0.9738], ["Sr", 0.6515, 0.9244, 0.9622], ["Sr", 0.6917, 0.7188, 0.1656], ["O", 0.3043, 0.7794, 0.074], ["Sr", 0.8635, 0.2694, 0.8231], ["O", 0.5428, 0.8537, 0.1136], ["N", 0.2129, 0.2828, 0.5117], ["Sr", 0.6385, 0.3596, 0.64], ["O", 0.0453, 0.1604, 0.2332], ["O", 0.0506, 0.8581, 0.3087], ["O", 0.4072, 0.9196, 0.6469], ["O", 0.5324, 0.2842, 0.2327], ["Ti", 0.1372, 0.2951, 0.8291], ["Sr", 0.6221, 0.5036, 0.8958], ["O", 0.6012, 0.8767, 0.4898], ["Ti", 0.8238, 0.1957, 0.5103], ["O", 0.5373, 0.1014, 0.7966], ["N", 0.61, 0.1435, 0.0255], ["Ti", 0.3163, 0.3179, 0.6277], ["Ti", 0.9919, 0.0344, 0.8883], ["Ti", 0.1644, 0.8909, 0.4078], ["O", 0.4226, 0.5198, 0.9833], ["Ti", 0.5664, 0.6084, 0.4274], ["Sr", 0.3247, 0.071, 0.8562], ["N", 0.7536, 0.1668, 0.639], ["Ti", 0.4638, 0.8354, 0.767], ["O", 0.4527, 0.2691, 0.5685], ["O", 0.8301, 0.8383, 0.587], ["O", 0.7408, 0.1338, 0.3915], ["Sr", 0.2041, 0.6506, 0.5425], ["O", 0.894, 0.7428, 0.091], ["Sr", 0.5409, 0.0897, 0.5934], ["Sr", 0.2051, 0.2019, 0.093], ["O", 0.6817, 0.3113, 0.8703], ["Sr", 0.495, 0.4701, 0.1597], ["N", 0.1819, 0.0486, 0.416], ["Sr", 0.2705, 0.6513, 0.9209], ["O", 0.8938, 0.4751, 0.237], ["N", 0.4095, 0.2596, 0.0098], ["O", 0.0731, 0.3599, 0.344], ["Ti", 0.4302, 0.8606, 0.5004], ["O", 0.2989, 0.7924, 0.4373], ["O", 0.3028, 0.4773, 0.2658], ["Ti", 0.3957, 0.9031, 0.0608], ["O", 0.2756, 0.1963, 0.2914], ["O", 0.4387, 0.052, 0.1892], ["O", 0.8069, 0.3509, 0.503], ["N", 0.086, 0.374, 0.1311], ["Ti", 0.7728, 0.1366, 0.0646], ["O", 0.9835, 0.1766, 0.4816], ["N", 0.0353, 0.8905, 0.9325], ["Sr", 0.1125, 0.0901, 0.6121], ["O", 0.38, 0.6945, 0.7553], ["O", 0.5307, 0.648, 0.2883], ["Sr", 0.7145, 0.3405, 0.3204], ["O", 0.3249, 0.4842, 0.6225], ["O", 0.7854, 0.8338, 0.3301], ["N", 0.0399, 0.6252, 0.9031], ["Ti", 0.9782, 0.5257, 0.7847], ["O", 0.0229, 0.5944, 0.6572], ["Ti", 0.9829, 0.3043, 0.2169], ["Ti", 0.7392, 0.8101, 0.4685], ["O", 0.129, 0.5898, 0.1412]]}, "run_times": ["r²SCAN and HSE06 on the channel's crystal in our DFT code (4 atoms): 11 s on 16 vCPUs (Intel Xeon).", "melt, quench and vibrations of the glass with PET-MAD, 6 runs (106 atoms): 2,241 to 2,331 s each on 4 vCPUs (AMD EPYC).", "r²SCAN relaxation of the glass in our DFT code, 6 runs (106 atoms): 180 to 660 s each on 16 vCPUs (AMD EPYC, Intel Xeon).", "levels of the glass in our DFT code, once with HSE06 and twice with dielectric-dependent PBE0, 6 runs (106 atoms): 313 to 678 s each on 16 vCPUs (AMD EPYC, Intel Xeon).", "melt and quench of the insulator on the channel with PET-MAD, 10 runs (291 atoms): 719 to 1,641 s each on 16 vCPUs (AMD EPYC, Intel Xeon).", "r²SCAN relaxation of the stack in our DFT code, 10 runs (381 atoms): 580 to 1,296 s each on 16 vCPUs (AMD EPYC, Intel Xeon)."]}